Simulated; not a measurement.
{"formula": "HfZr3Co8", "space_group": "R3m", "property": "plasma frequency and Fermi velocity", "method": {"name": "r²SCAN", "program": "The DFT code and BoltzTraP2 26.3.1", "known_error": "In our tests on 28 metals, its plasma frequencies missed the measured ones by 13% in the median and were mostly too high, most of all in the magnets Fe and FeSn, at 1.7 and 2.6 times the measured."}, "notes": ["BoltzTraP2 interpolated the bands from 2480 irreducible k-points. The sums over the Fermi surface are at 300 K, without spin–orbit coupling. The plasma frequency is Drude's, unscreened. All electrons are taken to have one mean free path λ, which isn't calculated. Correlations that make electrons heavier are left out.", "These are the figures of the magnetic order that is given, and can change much with that order.", "The remaining notes are on the crystal's structure and ground state.", "r²SCAN puts the magnetic metals Cr, Fe and Co too low in energy beside many of their compounds, so one that has been made can seem unstable, most of all where that element is among its competing phases.", "r²SCAN can give a metal moments that are too large, or that the real one lacks, and can choose the wrong order."], "structure": {"cell": {"a": 4.902, "c": 24.017}, "sites": [["Hf", "3a", 0, 0, 0], ["Zr", "3a", 0, 0, 0.1248], ["Zr", "3a", 0, 0, 0.5], ["Zr", "3a", 0, 0, 0.6251], ["Co", "3a", 0, 0, 0.3126], ["Co", "3a", 0, 0, 0.8125], ["Co", "9b", 0.1663, 0.8337, 0.8962], ["Co", "9b", 0.1667, 0.8333, 0.3954]], "relaxed_in": "r²SCAN", "starting_structure": "a calculated one from the Alexandria database"}, "values": {"plasma_frequency_eV": 2.99, "rms_fermi_velocity_1e5_m_per_s": 2.94, "resistivity_times_mean_free_path_1e-16_ohm_m2": 17.6, "lowest_plasma_frequency_eV": 2.93, "highest_plasma_frequency_eV": 3.02, "resistivity_times_mean_free_path_along_best_axis_1e-16_ohm_m2": 17.3, "resistivity_times_mean_free_path_along_worst_axis_1e-16_ohm_m2": 18.3, "spin_polarisation_of_current_percent": 47}, "ground_state": {"method": "r²SCAN", "program": "dft", "energy_above_hull_meV_per_atom": 35, "magnetic_order": "ferromagnetic"}, "notes_on_the_results": {"notes": ["The plasma frequency is 3.02 eV in the ab plane and 2.93 along c, with a root mean square of 2.99.", "The resistivity times λ is 17.3 × 10⁻¹⁶ Ω m² in the ab plane and 18.3 along c, with a harmonic mean of 17.6.", "The mean plasma frequency is 2.56 eV for the majority spin and 1.54 eV for the minority spin, which add in squares. In these sums the two spins have 0.35 and 0.20 states per eV and atom, with root-mean-square velocities of 3.16 and 2.51 × 10⁵ m/s. With one relaxation time, the current's spin polarisation is 47%, in favour of the majority spin."]}, "run_times": {"this_property": ["r²SCAN single point with band energies, 18 runs (12 atoms, 512 k-points, spin-polarised): from 22 s (bands at 58 k-points) to 95 s (bands at 320 k-points) on 16 vCPUs (AMD EPYC), summing to 21 min.", "BoltzTraP2, band interpolation and Boltzmann transport, 5 runs (12 atoms): from 8 s (23 bands, 58 irreducible k-points) to 62 s (24 bands, 2,480 irreducible k-points) on 4 vCPUs (AMD EPYC), summing to 1.7 min.", "Together these used 5.7 vCPU-hours."]}}